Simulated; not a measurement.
{"formula": "TlPdNpTe3", "space_group": "P2_1/m", "property": "Mössbauer parameters", "of": {"nucleus": "237Np"}, "method": {"name": "r²SCAN+rVV10", "program": "dft", "known_error": "In our tests its isomer shifts missed 6 measured ones by 6 mm/s on average, of a range of 92."}, "notes": ["The parameters are for atoms at rest. They are calculated with harder PAW data than usual. Velocities are for the γ ray of 59.54 keV. The coupling is eQVzz, for the ground level's tabulated quadrupole moment Q of +3886 mb (Stone, IAEA, INDC(NDS)-0833, 2021).", "The isomer shift is against NpAl₂, from the density at the nucleus by a straight line that is fitted to the measured shifts of 6 sites. So few sites, of which only one is in a metal, make the known error itself unsure. The one of Np(VI) was missed by 16 mm/s when it was left out of the fit. We haven't compared this nucleus's calculated couplings with measured ones.", "Spin–orbit coupling is left out, which can move the gradients at and beside Tl, Np and Te. In our tests it moved some heavy elements' by next to nothing, and Bi's in Bi₂Se₃ by over half.", "The gradients are those of the magnetic state, whose order, uneven filling of the orbitals or slight distortion can give a site a gradient or an asymmetry that the structure's symmetry forbids.", "The remaining notes are on the crystal's structure and ground state.", "A partly filled 5f shell has several states in r²SCAN, and a calculation can end in one that is up to 0.1 eV per atom above the lowest, with another gap and another ranking of the magnetic orders. In our tests, r²SCAN's volumes for metals with moments on uranium, plutonium or americium ran from 6% too small to 15% too large.", "The ground state's moments on neptunium are the spins alone, without the orbital moments that spin–orbit coupling brings. The real moments on neptunium, and their order, may be quite different, and in many such metals they vanish.", "DFT can miss strong correlation in the 5f bands of neptunium, so the real states at the Fermi level may be quite different.", "r²SCAN+rVV10 can give a metal moments that are too large, or that the real one lacks, and can choose the wrong order."], "values": {"sites": {"Np": {"isomer_shift_mm_per_s": 12, "quadrupole_coupling_mm_per_s": null}}}, "structure": {"cell": {"a": 9.522, "b": 4.33, "c": 9.925, "beta": 109.83}, "sites": [["Tl", "2e", 0.1985, 0.25, 0.2301], ["Pd", "2e", 0.0904, 0.25, 0.5889], ["Np", "2e", 0.6838, 0.25, 0.1564], ["Te", "2e", 0.0996, 0.25, 0.8696], ["Te", "2e", 0.544, 0.25, 0.8259], ["Te", "2e", 0.7933, 0.25, 0.486]], "relaxed_in": "r²SCAN+rVV10", "starting_structure": "a calculated one from the Alexandria database"}, "ground_state": {"method": "r²SCAN+rVV10", "program": "dft", "energy_above_hull_meV_per_atom": 96, "magnetic_order": "antiferromagnetic"}, "notes_on_the_results": {"notes": ["At Np the calculation gives a quadrupole coupling eQVzz of +8.12 mm/s, from Vzz = +4.15 at 59° to its shortest bond (to Te) and η = 0.04, with Vzz in 10²¹ V/m².", "No quadrupole coupling is given as a value, since the f shell may be partly filled, and this calculation can't be relied on for which of its orbitals are filled.", "No hyperfine field is given, since at Np it usually comes mostly from the 5f electrons' orbital moment, which needs spin–orbit coupling."]}, "run_times": {"this_property": ["r²SCAN+rVV10 single point with electric field gradients, with its SCF unconverged, 2 runs (24 atoms, spin-polarised, 800 eV cutoff): 20 min (112 k-points) and 71 min (264 k-points) on 32 vCPUs (Intel Xeon).", "r²SCAN+rVV10 single point with electric field gradients, 2 runs (24 atoms, spin-polarised, 800 eV cutoff): 18 min (112 k-points) and 49 min (264 k-points) on 32 vCPUs (Intel Xeon).", "Together these used 84 vCPU-hours."]}}